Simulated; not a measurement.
{"formula": "AgCuHgSiSe4", "space_group": "I-4", "property": "point defect", "of": {"defect": "Hg vacancy"}, "method": {"name": "HSE06 supercell at one k-point, with the atoms held where r²SCAN left them after a search in PBEsol, and corrected for its size", "program": "VASP 6.6.1, with our DFT code for the band gap and the permittivities, our DFT code for the step to the valence-band top, and pydefect 0.10.1 for the correction", "known_error": "This sort of defect wasn't checked systematically, but donors' levels deeper than 0.1 eV were 0.3 eV from measured ones on average, and anion vacancies' 0.5 eV. Any check of this hybrid's levels against measurement, here or in the notes, used r²SCAN's step from the supercell's highest filled level to the valence-band top. None was repeated with the hybrid's own step, which is used here. That step is calculated in our DFT code, and is taken to be the same in VASP."}, "notes": ["Charges from +2 to −2 were calculated, in a supercell of 48 atoms whose images lie 10.8 Å apart. There, at one mean-value k-point, away from Γ, VASP relaxed nine defect structures with PBEsol, and then, with r²SCAN, the best at each charge that the defect held. A relaxation stops, often at its first step in the second functional, once it is predicted to gain under 4 meV more in the first or 8 meV in the second, and that gain is counted. One that runs out of steps may have up to 50 meV left. The size correction (after Kumagai and Oba) uses a static permittivity of 11.9 to 18.4 by axis, from our DFT code's perturbation theory with r²SCAN. That functional gives this crystal a direct gap of only 0.17 eV, so the permittivity is a rough one, from a coarse k-mesh that avoids the points of high symmetry.", "The remaining notes are on the crystal's structure and ground state.", "r²SCAN puts Cu's and Ag's filled d levels too high, so such a compound's gap is typically 0.6 to 1.1 eV too narrow, and can close."], "caution": "Some of these results are doubtful; see the notes after them.", "values": {"host_band_gap_eV": 0.85, "stable_charges": [0, -1, -2], "transition_levels": [{"charges": "0/-1", "above_valence_band_eV": null, "below_conduction_band_eV": null}, {"charges": "-1/-2", "above_valence_band_eV": null, "below_conduction_band_eV": null}]}, "structure": {"cell": {"a": 5.864, "c": 11.209}, "sites": [["Ag", "2a", 0, 0, 0], ["Cu", "2b", 0, 0, 0.5], ["Hg", "2c", 0, 0.5, 0.25], ["Si", "2d", 0, 0.5, 0.75], ["Se", "8g", 0.2034, 0.2641, 0.6251]], "relaxed_in": "r²SCAN", "starting_structure": "a calculated one from the Open Quantum Materials Database"}, "ground_state": {"method": "r²SCAN", "program": "our DFT code", "energy_above_hull_meV_per_atom": 8, "magnetic_order": "none"}, "notes_on_the_results": {"notes": ["VASP then ran HSE06 on three of the defect's structures and on the perfect cell, with the atoms held. Those are the states that were stable in r²SCAN or might become so, and the hybrid hasn't tested any other charge. The valence-band top is the perfect cell's highest level, moved by HSE06's own step from its k-point to the true top, and the gap of 0.8 eV is HSE06's by our DFT code. These values leave out spin–orbit coupling, which narrows the ground state's gap by 0.04 eV. The step from the perfect cell's highest filled level to the valence-band top is 0.14 eV, by two HSE06 runs in our DFT code on r²SCAN's structures: the perfect supercell at its one k-point, and the crystal's own cell on a k-mesh. Having only one k-point shifts that level, usually downwards through the exact exchange, and counting the step from it cancels that error.", "A carrier is widely spread in the hybrid. In so small a cell its exchange with itself and the size correction then make its level too deep, so that isn't settled. In our tests such acceptors came out 0.15 to 0.35 eV deeper than measured.", "As the Fermi level rises through the gap, the defect's charge goes from 0 to −1, then −2. (0/−1) isn't settled, and came out 0.08 eV above the valence-band top and 0.77 eV below the conduction-band bottom. No positive state was found to be stable in the gap.", "At a charge of −2, its 4 nearest Se (at first 2.72 Å away) move about 0.15 Å inwards. At a charge of −1, with one unpaired electron and 48% of the atoms' spin on three Cu and four Se, its 4 nearest Se (at first 2.72 Å away) move about 0.15 Å inwards. At a charge of 0, its 4 nearest Se (at first 2.72 Å away) move about 0.15 Å inwards.", "At a charge of 0 and −1 a carrier has a wide orbital, which in so small a cell gains up to 0.11 eV too much by exchange with itself, so it may be bound that much less.", "At a charge of +2 at least one starting structure didn't settle, or rearranged the whole cell, and is left out. At a charge of 0 or above, the vacancy's holes can bond the anions around it in many ways. So further starting structures brought those anions together, or moved one towards the empty site. The most promising new structures, if any, were also relaxed in r²SCAN, and count where it finds them clearly lower. A still lower one isn't ruled out.", "Separate calculations, on this crystal or similar ones, suggest that, at a charge of 0 or −1, the vacancy may have a lower structure than this search found, in which an atom of another element has left its own site for the empty one. So the values that this is estimated to change most aren't given, and others may be off by some tenths of an eV. The other values and notes are for the structures that were found, which may persist behind a barrier that wasn't calculated."]}, "run_times": {"this_property": ["Our DFT code, r²SCAN single point (8 atoms, 4×4×4 k-mesh): 10 s on 4 vCPUs (AMD EPYC).", "Our DFT code, HSE06 single point with band energies, 2 runs (8 atoms, 75 k-points): 58 s (bands at 2 k-points) and 87 s (bands at 3 k-points) on 16 vCPUs (AMD EPYC).", "Our DFT code, HSE06 single point (8 atoms, 75 k-points): 43 s on 16 vCPUs (AMD EPYC).", "Our DFT code, r²SCAN single point with band energies (8 atoms, 5×5×5 k-mesh, bands at 4 k-points): 13 s on 4 vCPUs (AMD EPYC).", "Our DFT code, r²SCAN DFPT permittivity and Born charges with their ground state (8 atoms, 4×4×4 k-mesh): 3.9 min on 16 vCPUs (AMD EPYC).", "Our DFT code, r²SCAN DFPT Γ-point phonons with their ground state (8 atoms, 4×4×4 k-mesh): 9.1 min on 16 vCPUs (AMD EPYC).", "pydefect, finite-size charge corrections, 8 runs: 2 to 3 s each on 4 vCPUs (AMD EPYC), summing to 20 s.", "Our DFT code, HSE06 single point of the perfect supercell for the step to the valence-band top (48 atoms, 1 k-point): 37 s on 16 vCPUs (Intel Xeon).", "Our DFT code, HSE06 single point with band edges for the step to the valence-band top (8 atoms, 125 k-points): 55 s on 16 vCPUs (Intel Xeon).", "Its runs, timed or not, include those on the perfect crystal, and the semilocal search for the defect's structures."]}}